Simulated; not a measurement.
{"formula": "C8H8B2F4", "space_group": "P2_1/c", "property": "refractive index and optical absorption", "method": {"name": "r²SCAN+rVV10 by independent particles, moved to HSE06's gap, without excitons, local fields, phonons or spin–orbit coupling", "program": "dft", "known_error": "In our tests on three crystals of molecules or rare-gas atoms the refractive index was 6 to 9% too high, partly because their relaxed cells are denser than the measured ones."}, "notes": ["Local fields, which are strong in a molecule or a molecular ion, would lower the index most along its bonds, and can halve the birefringence.", "The onsets rest on HSE06's gap, which is too narrow in such crystals, and leave out excitons, which lower a real edge and so take back much of that error, or reverse it. In our two tests, that gap lay 0.3 and 0.4 eV above the measured edge of absorption.", "Coordinates of k are in the reciprocal axes of the conventional cell.", "The remaining notes are on the crystal's structure and ground state.", "In a crystal of molecules, the gap in r²SCAN+rVV10 was typically 35 to 45% narrower than by G₀W₀ in our tests."], "structure": {"cell": {"a": 6.247, "b": 4.76, "c": 14.021, "beta": 101.85}, "sites": [["C", "4e", 0.008, 0.2142, 0.4316], ["C", "4e", 0.1874, 0.5616, 0.0737], ["C", "4e", 0.1898, 0.1491, 0.5051], ["C", "4e", 0.3896, 0.6209, 0.149], ["H", "4e", 0.3401, 0.2327, 0.0087], ["H", "4e", 0.3605, 0.5965, 0.2226], ["H", "4e", 0.4441, 0.6628, 0.6435], ["H", "4e", 0.4777, 0.5189, 0.8595], ["B", "4e", 0.0346, 0.0428, 0.8616], ["F", "4e", 0.1191, 0.0409, 0.2131], ["F", "4e", 0.2225, 0.597, 0.3737]], "relaxed_in": "r²SCAN+rVV10", "starting_structure": "a measured one from the Crystallography Open Database"}, "values": {"refractive_index_at_long_wavelengths": 1.71, "electronic_permittivity": 2.91, "refractive_index_at_589_nm": 1.76, "refractive_index_at_589_nm_by_polarisation": {"at 32° from c": 1.66, "along b": 1.77, "at 44° from a": 1.84}, "birefringence_at_long_wavelengths": 0.155, "birefringence_at_589_nm": 0.173, "abbe_number": 18, "onset_of_direct_absorption_at_1_per_μm_eV": 3.9, "onset_above_band_gap_eV": 0.01, "onset_of_direct_absorption_at_10_per_μm_eV": 4.02, "direct_absorption_at_589_nm_per_μm": 0, "efficiency_of_an_ideal_solar_cell_0.5_μm_thick_by_direct_absorption_percent": 0.1}, "ground_state": {"method": "r²SCAN+rVV10", "program": "dft", "energy_above_hull_meV_per_atom": 71, "magnetic_order": "none"}, "notes_on_the_results": {"notes": ["Every transition is moved up by 0.72 eV, which makes the least direct gap 3.90 eV, as in HSE06. That is also its band gap.", "The transition across r²SCAN+rVV10's least direct gap, at the zone-boundary point k = (0.5, 0, 0), is weak: its Kane energy 2|p|²/m is 0.46 eV, as a mean over polarisations. The first transition at that point whose mean Kane energy is 1 eV or more lies 1.39 eV higher.", "Some polarisation reaches 1 per μm at 3.90 eV, and at 4.37 eV all of them do, a spread of 0.47 eV. The first polarisation lies along b and the last nearly perpendicular to the ab plane, 90° apart.", "Up to 11 eV, the mean ε₂, smoothed by 0.1 eV, has 7 peaks, of which the lowest in energy and the most prominent are 3.0 at 4.4 eV, 1.8 at 5.3 eV, 2.8 at 5.8 eV and 1.1 at 8.9 eV.", "The remaining notes are on the crystal's structure and ground state.", "Its volume ends 8% smaller than in the measured structure from which it began. The calculation leaves out thermal and zero-point expansion."]}, "run_times": {"this_property": ["HSE06 single point with band energies (44 atoms, 12 k-points, bands at 7 k-points): 26 s on 16 vCPUs (Intel Xeon).", "r²SCAN+rVV10 single point with independent-particle optics (44 atoms, 50 k-points, 176 bands, k·p interpolation between the k-points): 22 s on 16 vCPUs (AMD EPYC).", "r²SCAN+rVV10 single point with independent-particle optics (44 atoms, 50 k-points, 1 k-point for the optics, 61 empty bands): 23 s on 16 vCPUs (Intel Xeon).", "Together these used 19 vCPU-minutes."]}}